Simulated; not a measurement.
{"material": "amorphous Si₆₂H₂₄N₇O₇ at 2.322 g/cm³", "nominal_atomic_percent": {"H": 24.0, "N": 7.0, "O": 7.0, "Si": 62.0}, "how_its_cells_were_made": "Learned potentials (NEPs) cooled 6 melts of about 118 atoms (starting temperature 2200 to 2500 K) at 4.8 to 21 K/ps, at the stated density. Of several coolings of each, the amorphous one of lowest energy was annealed by the learned potential PET-MAD. The amorphous ones were 4 from NEP89 and 2 from the NEP fitted to PBEsol. VASP, in r²SCAN+rVV10 without spin, then relaxed each glass's atoms at 0 K. Springs hindered gas molecules from forming while it was hot, and O from bonding to C or H. The density is an input. So fast a quench leaves far more dangling bonds than a real film has, and the composition may really crystallise or unmix.", "cell": "Number 1 of 6. One cell's values scatter about the glass's.", "atoms_in_the_cell": {"H": 29, "N": 9, "O": 8, "Si": 75}, "structure": {"method": "A learned potential's quench, last relaxed in r²SCAN+rVV10 by our DFT code.", "cubic_cell_side_angstrom": 11.956, "positions_angstrom": {"H": [[5.16, 9.57, 5.81], [1.14, 6.38, 8.07], [7.23, 9.24, 5.64], [9.67, 7.88, 10.78], [6.09, 6.5, 4.61], [2.07, 7.58, 9.9], [9.52, 4.8, 4.0], [2.42, 9.45, 9.22], [10.69, 0.66, 3.33], [3.08, 1.85, 3.64], [0.48, 10.85, 8.26], [0.54, 9.12, 7.28], [1.68, 10.75, 5.65], [0.04, 5.29, 1.22], [4.48, 3.27, 5.15], [8.98, 9.05, 9.42], [1.58, 7.22, 0.14], [0.3, 0.16, 7.28], [4.62, 4.58, 9.87], [11.94, 9.55, 9.23], [6.01, 4.77, 5.94], [1.36, 7.99, 3.51], [10.69, 11.58, 8.34], [3.12, 8.17, 7.32], [2.42, 3.4, 4.91], [5.0, 1.79, 3.38], [3.49, 6.24, 8.52], [3.76, 6.2, 10.64], [1.6, 11.83, 0.34]], "N": [[10.97, 11.46, 1.14], [0.97, 11.69, 7.93], [0.83, 1.33, 4.61], [10.47, 11.85, 5.77], [10.35, 2.63, 5.01], [9.46, 1.76, 7.6], [11.58, 10.03, 3.7], [0.2, 4.54, 3.71], [8.42, 11.01, 7.76]], "O": [[5.29, 8.84, 3.14], [3.94, 11.27, 4.48], [3.49, 5.27, 3.7], [5.26, 6.66, 7.43], [3.35, 7.73, 4.61], [2.91, 9.74, 2.69], [3.29, 7.28, 2.03], [3.5, 5.45, 6.22]], "Si": [[5.54, 2.91, 4.19], [2.69, 2.72, 11.3], [11.26, 1.2, 0.78], [6.77, 2.27, 11.47], [9.89, 2.49, 9.15], [7.69, 2.52, 1.69], [4.7, 2.71, 0.38], [3.12, 5.63, 2.14], [0.62, 3.95, 7.03], [10.51, 10.22, 2.26], [1.6, 4.62, 10.63], [5.16, 8.95, 11.3], [11.41, 5.43, 10.6], [5.36, 10.92, 5.23], [4.7, 0.48, 1.41], [11.08, 1.1, 4.68], [11.03, 7.09, 5.33], [7.3, 4.51, 8.81], [9.82, 4.58, 0.12], [9.72, 0.1, 7.34], [0.19, 7.51, 11.63], [1.86, 1.12, 3.19], [8.81, 6.44, 5.38], [7.27, 6.34, 3.62], [11.02, 0.99, 10.43], [3.35, 9.44, 8.06], [9.09, 9.38, 7.98], [10.79, 4.54, 8.45], [1.28, 2.33, 1.26], [4.94, 5.17, 6.9], [3.45, 1.23, 6.96], [5.1, 3.76, 8.72], [5.48, 9.52, 8.99], [6.52, 4.35, 2.67], [9.06, 6.29, 1.53], [11.88, 8.28, 3.51], [4.98, 4.92, 1.02], [6.45, 0.15, 10.56], [3.72, 8.39, 3.14], [1.72, 2.37, 5.72], [0.67, 5.44, 5.18], [8.87, 4.87, 7.11], [8.61, 9.94, 3.67], [7.01, 6.47, 9.96], [7.19, 1.74, 5.32], [11.08, 8.82, 6.88], [2.18, 6.31, 9.15], [6.88, 8.48, 2.75], [7.85, 8.19, 6.49], [8.38, 3.53, 10.53], [5.06, 6.58, 11.26], [5.71, 0.67, 6.75], [3.27, 11.31, 2.99], [10.32, 10.99, 11.49], [10.57, 3.78, 3.72], [2.01, 11.21, 10.99], [1.82, 3.06, 8.87], [10.78, 7.91, 1.51], [7.97, 11.08, 0.06], [7.01, 0.32, 1.9], [2.89, 6.17, 4.92], [0.98, 4.56, 2.11], [3.84, 1.85, 9.2], [1.15, 0.82, 9.46], [7.22, 11.68, 4.1], [4.36, 11.14, 11.44], [0.15, 9.63, 10.71], [6.81, 11.4, 8.39], [8.48, 7.34, 11.51], [2.4, 11.17, 6.87], [9.97, 2.85, 1.66], [7.17, 8.99, 0.47], [6.38, 7.63, 8.1], [10.5, 10.2, 5.1], [9.08, 2.75, 6.21]]}}, "density": {"method": "It's an input.", "g_per_cm3": 2.32}, "pressure": {"method": "The static pressure at that density, in r²SCAN+rVV10 by our DFT code.", "known_error": "It was within 1.5 GPa of VASP's in 19 films. It depends on the quench, and isn't a prediction of a deposited film's stress.", "gpa": 4.1}, "thermal_conductivity": {"method": "Calculated by the harmonic theory of Allen and Feldman, in r²SCAN+rVV10 without spin, by our plane-wave PAW DFT code. That relaxed the cell's atoms again at its volume, to 0.003 eV/Å, and found its force constants by perturbation theory, at 500 eV and the k-point (¼, ¼, ¼). They were interpolated to 4×4×4 wavevectors, with the long-ranged forces of the Born charges. A mode's diffusivity sums its couplings to the others by the heat flux, and we gave that sum's delta function a Gaussian's standard deviation of 1.2 meV, which is four spacings of the lower half of the modes. The modes have Bose–Einstein statistics, and the structure is frozen at every temperature. Anharmonicity, the long free paths of sound waves, any electrons' heat and a film's interfaces are left out.", "known_error": "It failed its check, and can read far too low. For 17 films of silicon nitride, silicon and carbon at room temperature, it gave a median 0.7 of the measured value, and 0.4 to 1.0 for eight in ten. It told them apart no better than one constant does. Hydrogenated silicon came out at a third of the measured value, and a bulk diamond-like carbon at under a tenth. Three carbon films read 0.8 to 1.5 at room temperature, and 0.4 to 0.9 at 100 K.", "cautions": ["Some of these results are doubtful; see the notes after them."], "at_300_k_w_per_m_k": 0.668, "along_x_y_and_z_at_300_k_w_per_m_k": [0.658, 0.691, 0.655], "by_temperature_w_per_m_k": {"100 K": 0.388, "150 K": 0.512, "200 K": 0.588, "250 K": 0.636, "300 K": 0.668, "400 K": 0.705, "500 K": 0.724, "600 K": 0.736}, "notes_on_the_results": {"cautions": ["In this cell, halving or doubling the Gaussian changes the value at 100 K by 10%."]}}, "dielectric_response": {"method": "Perturbation theory in r²SCAN+rVV10 by our DFT code, on a shifted 2×2×2 mesh, with the ions' part from the harmonic modes at Γ. One soft mode can dominate that part in a cell.", "known_error": "These weren't checked against measurements, and defect levels in a quenched cell's gap can inflate them. In 16 cells the electronic constant was a median 7% above that of a method in VASP, and the static one 11%.", "electronic_dielectric_constant": 11.2, "static_dielectric_constant": 13.7, "mean_born_charges_e": {"H": -0.55, "N": -3.12, "O": -2.63, "Si": 0.87}}, "run_times": ["r²SCAN+rVV10 relaxation, perturbation theory with a field and Allen–Feldman sums in our DFT code (121 atoms): 1,713 s on 16 vCPUs (AMD EPYC)."]}